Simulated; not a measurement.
{"material": "BaSn₀.₂₅Ti₀.₇₅O₃/SrZr₀.₅Sn₀.₅O₃ on BaSn₀.₂₅Ti₀.₇₅O₃(001)", "family": "junctions of perovskite oxides", "design": {"substrate": "BaSn0.25Ti0.75O3", "face": "001", "first": "BaSn0.25Ti0.75O3", "second": "SrZr0.5Sn0.5O3"}, "junction": "BaSn₀.₂₅Ti₀.₇₅O₃/SrZr₀.₅Sn₀.₅O₃ on BaSn₀.₂₅Ti₀.₇₅O₃(001)", "structure": "perovskite", "substrate": "BaSn₀.₂₅Ti₀.₇₅O₃", "face": "(001)", "method": {"program": "dft", "version": "0.2.0 for most permittivities and relaxations of superlattices", "settings": "PAW at 520 eV. Each layer is relaxed in r²SCAN as a strained bulk crystal. Its band edges are those of a dielectric-dependent hybrid, which is PBE0 with its share of exact exchange set once to the inverse of the layer's electronic permittivity in r²SCAN. r²SCAN adds the shifts from a finer k-mesh and from spin–orbit coupling. The potentials at the atoms of an r²SCAN superlattice line up the two layers, whose middles are held while the interfaces relax, and the barriers are the mean of its two interfaces'."}, "check_against_measurements": {"summary": "The barrier for holes was compared with five measured junctions (Schafranek et al., 2011; Treske et al., 2015; Baniecki et al., 2017; Kim et al., 2019; Hoffmann et al., 2026), which are too few for a verdict. Two of the five are photoemission values that their authors think 0.3 and 0.4 eV too small, and two more junctions were left out since laboratories disagree. Its mean error was 0.58 eV in a value, more than the measured values' mean size of 0.34 eV, and 0.43 eV in a change between two junctions, which beats predicting no change (0.73 eV) only through one of the five. Two barriers calculated as 1.1 eV were measured as 0.16 and 0.30 eV, and one calculated as −0.54 eV as 0.15 eV. HSE06, which hadn't been chosen beforehand, did better on the same five, with 0.37 eV in a value and 0.16 eV in a change. The barrier for electrons did worse than predicting no change, with a mean error of 1.2 eV on six junctions, whose values were derived from valence offsets and gaps, or from tunnelling fits that their authors call underestimates (Kim et al., 2017 and 2019; Cho et al., 2021). Alloys and the gaps are unchecked.", "properties": {"barrier for holes": {"bar": "missed, with too few cases, an error in a change of 0.43 eV, against a bar of 0.35 and 0.73 for predicting no change, and an error in a value of 0.58 eV, against a bar of 0.17", "least_change_taken_as_resolved": "0.75 eV"}}, "failed": {"barrier for electrons": "an error in a change of 0.83 eV, against a bar of 0.13 and 0.27 for predicting no change"}}, "warnings": "An alloy is one small ordered cell, the interfaces are undoped, and the atoms don't vibrate. Whether a layer could be grown, or would relax its strain, separate or take another structure, is untested. Each bulk layer keeps a centre of inversion, so a ferroelectric is calculated unpolarised. The superlattice's free planes can polarise. In five junctions with a titanate, barring their moves in the plane changed the r²SCAN line-up by up to 0.05 eV. Relaxed in the DFT code's r²SCAN, eleven alloys' lattice constants lay from 0.1% below to 0.8% above the interpolated ones, so an alloy's strains can be out by that much. Two B cations in equal amounts are in rock-salt order, whose gap may be far from a random alloy's. The layers share an AO plane at one interface and a BO₂ plane at the other, and the barriers are the mean of the two. Those planes leave no charge even where the cations' valences differ, so any electron gas is left out.", "definitions": "The barrier for electrons is the second layer's conduction edge less the first's, and that for holes is the first's valence edge less the second's. Of the four methods, the last is the result, and the only one that the check against measurements speaks of. The substrate only sets the lattice in the plane. Strain is positive under tension, against a lattice that in an alloy is interpolated linearly between calculated ones.", "barriers_from_the_first_layer_into_the_second_eV": {"r²SCAN": {"electrons": 2.529, "holes": 0.235}, "HSE06": {"electrons": 2.484, "holes": 0.284}, "dielectric-dependent hybrid": {"electrons": 2.704, "holes": 0.672}, "that hybrid with spin–orbit coupling": {"electrons": 2.701, "holes": 0.675}}, "calculated_alignment": "straddling (type I)", "layers": [{"material": "BaSn₀.₂₅Ti₀.₇₅O₃", "is_an_ordered_model_of_an_alloy": true, "strains_along_the_cell_vectors_in_the_plane_percent": [0.0, 0.0], "principal_strains_in_the_plane_percent": [0.0, 0.0], "strain_along_the_growth_percent": 0.01, "mean_bonds_A": {"Sn–O": 2.068, "Ti–O": 1.996}, "mean_B_O_B_angles_degrees": {"in the plane": 180.0, "across the plane": 180.0}, "electronic_permittivity_r2scan": 5.39, "share_of_exact_exchange": 0.185, "orbitals_of_the_edges_r2scan": {"valence": {"O 2p": 1.0}, "conduction": {"Ti 3d": 1.0}}, "gap_eV": {"r²SCAN": 2.251, "HSE06": 3.319, "dielectric-dependent hybrid": 3.474, "that hybrid with spin–orbit coupling": 3.471}, "structure_before_relaxing_A": {"symbols": ["O", "O", "O", "O", "O", "O", "O", "O", "O", "O", "O", "O", "Sn", "Ti", "Ti", "Ti", "Ba", "Ba", "Ba", "Ba"], "cell": [[5.697, 0.0, 0.0], [0.0, 5.697, 0.0], [0.0, 0.0, 8.057]], "positions": [[1.281825, 1.566675, -0.201419], [4.130325, 1.281825, 0.201419], [1.566675, 4.415175, -0.201419], [4.415175, 4.130325, 0.201419], [0.284858, 0.0, 2.01425], [2.563642, 2.8485, 2.01425], [1.281825, 1.566675, 4.229919], [4.130325, 1.281825, 3.827081], [1.566675, 4.415175, 4.229919], [4.415175, 4.130325, 3.827081], [-0.284858, 0.0, 6.04275], [3.133358, 2.8485, 6.04275], [0.0, 0.0, 0.0], [2.8485, 2.8485, 0.0], [0.0, 0.0, 4.0285], [2.8485, 2.8485, 4.0285], [2.8485, 0.0, 2.01425], [0.0, 2.8485, 2.01425], [2.8485, 0.0, 6.04275], [0.0, 2.8485, 6.04275]]}, "structure_after_relaxing_A": {"symbols": ["O", "O", "O", "O", "O", "O", "O", "O", "O", "O", "O", "O", "Sn", "Ti", "Ti", "Ti", "Ba", "Ba", "Ba", "Ba"], "cell": [[5.697, 0.0, 0.0], [0.0, 5.697, 0.0], [0.00012, -0.000166, 8.058076]], "positions": [[1.460532, 1.46028, 8.058057], [4.23655, 1.460408, 6e-05], [1.46057, 4.236426, 8.058016], [4.236587, 4.236555, 1.9e-05], [4.5e-05, 2e-06, 2.074586], [2.84851, 2.848425, 2.035144], [1.425097, 1.424983, 4.029055], [4.272008, 1.424964, 4.028974], [1.425112, 4.27187, 4.029102], [4.272023, 4.271852, 4.02902], [5.697075, -0.000168, 5.98349], [2.848609, 2.848409, 6.022931], [-0.0, -0.0, 0.0], [2.8485, 2.8485, 0.0], [6e-05, -8.3e-05, 4.029038], [2.84856, 2.848417, 4.029038], [2.848495, -0.000119, 2.04641], [4.1e-05, 2.848496, 2.046396], [2.848625, -4.6e-05, 6.011665], [7.8e-05, 2.848338, 6.01168]]}}, {"material": "SrZr₀.₅Sn₀.₅O₃", "is_an_ordered_model_of_an_alloy": true, "strains_along_the_cell_vectors_in_the_plane_percent": [-1.23, -1.23], "principal_strains_in_the_plane_percent": [-1.23, -1.23], "strain_along_the_growth_percent": 0.89, "mean_bonds_A": {"Zr–O": 2.081, "Sn–O": 2.054}, "mean_B_O_B_angles_degrees": {"in the plane": 156.8, "across the plane": 159.9}, "electronic_permittivity_r2scan": 4.0, "share_of_exact_exchange": 0.25, "orbitals_of_the_edges_r2scan": {"valence": {"O 2p": 0.988}, "conduction": {"O 2s": 0.118, "O 2p": 0.113, "Zr 5s": 0.015, "Zr 4d": 0.441, "Sn 5s": 0.31}}, "gap_eV": {"r²SCAN": 5.014, "HSE06": 6.086, "dielectric-dependent hybrid": 6.85, "that hybrid with spin–orbit coupling": 6.847}, "structure_before_relaxing_A": {"symbols": ["O", "O", "O", "O", "O", "O", "O", "O", "O", "O", "O", "O", "Zr", "Sn", "Sn", "Zr", "Sr", "Sr", "Sr", "Sr"], "cell": [[5.697, 0.0, 0.0], [0.0, 5.697, 0.0], [0.0, 0.0, 8.217844]], "positions": [[1.281825, 1.566675, -0.205451], [4.130325, 1.281825, 0.205451], [1.566675, 4.415175, -0.205451], [4.415175, 4.130325, 0.205451], [0.284844, 0.0, 2.054461], [2.563656, 2.8485, 2.054461], [1.281825, 1.566675, 4.314373], [4.130325, 1.281825, 3.903471], [1.566675, 4.415175, 4.314373], [4.415175, 4.130325, 3.903471], [-0.284844, 0.0, 6.163383], [3.133344, 2.8485, 6.163383], [0.0, 0.0, 0.0], [2.8485, 2.8485, 0.0], [0.0, 0.0, 4.108922], [2.8485, 2.8485, 4.108922], [2.8485, 0.0, 2.054461], [0.0, 2.8485, 2.054461], [2.8485, 0.0, 6.163383], [0.0, 2.8485, 6.163383]]}, "structure_after_relaxing_A": {"symbols": ["O", "O", "O", "O", "O", "O", "O", "O", "O", "O", "O", "O", "Zr", "Sn", "Sn", "Zr", "Sr", "Sr", "Sr", "Sr"], "cell": [[5.697, 0.0, 0.0], [0.0, 5.697, 0.0], [-0.004895, 0.0, 8.22978]], "positions": [[1.212421, 1.652493, 7.954491], [4.040891, 1.214636, 0.26987], [1.651214, 4.482364, 7.95991], [4.479684, 4.044507, 0.275289], [0.355779, 0.073216, 2.068645], [2.490273, 2.921716, 2.046245], [1.189943, 1.633864, 4.38476], [4.063368, 1.196007, 3.839601], [1.628736, 4.500993, 4.390179], [4.502161, 4.063136, 3.84502], [5.336326, -0.073216, 6.161135], [3.201832, 2.775284, 6.183535], [-0.0, 0.0, 0.0], [2.8485, 2.8485, -0.0], [-0.002448, 0.0, 4.11489], [2.846052, 2.8485, 4.11489], [2.87452, -0.149185, 2.053432], [-0.028467, 2.699315, 2.061458], [2.817585, 0.149185, 6.176348], [0.023572, 2.997685, 6.168322]]}}], "superlattice": {"thicknesses_A": {"BaSn₀.₂₅Ti₀.₇₅O₃": 22.2, "SrZr₀.₅Sn₀.₅O₃": 26.7}, "atoms_held": [1, 3, 6, 8, 11, 14, 17, 20, 23, 26, 29, 31, 34, 36, 39, 42, 45, 48, 51, 53, 56, 59, 63, 66, 70, 73, 76, 79, 82, 85, 89, 92, 95, 98, 102, 105, 108, 111, 115, 118], "structure_before_relaxing_A": {"symbols": ["O", "O", "O", "O", "O", "O", "O", "O", "O", "O", "O", "O", "O", "O", "O", "O", "O", "O", "O", "O", "O", "O", "O", "O", "O", "O", "O", "O", "O", "O", "O", "O", "O", "Sn", "Sn", "Sn", "Ti", "Ti", "Ti", "Ti", "Ti", "Ti", "Ti", "Ti", "Ba", "Ba", "Ba", "Ba", "Ba", "Ba", "Ba", "Ba", "Ba", "Ba", "Ba", "O", "O", "O", "O", "O", "O", "O", "O", "O", "O", "O", "O", "O", "O", "O", "O", "O", "O", "O", "O", "O", "O", "O", "O", "O", "O", "O", "O", "O", "O", "O", "O", "O", "O", "O", "O", "O", "O", "O", "Zr", "Zr", "Zr", "Sn", "Sn", "Sn", "Sn", "Sn", "Sn", "Sn", "Zr", "Zr", "Zr", "Sr", "Sr", "Sr", "Sr", "Sr", "Sr", "Sr", "Sr", "Sr", "Sr", "Sr", "Sr", "Sr"], "cell": [[5.697, 0.0, 0.0], [0.0, 5.697, 0.0], [-0.015579, -0.000456, 48.906494]], "positions": [[1.444833, 1.459989, 48.906475], [1.460532, 1.46028, 8.058057], [1.460652, 1.460114, 16.116133], [4.23667, 1.460242, 8.058136], [4.23679, 1.460076, 16.116212], [1.444871, 4.236135, 48.906434], [1.46057, 4.236426, 8.058016], [1.46069, 4.23626, 16.116092], [4.236707, 4.236389, 8.058095], [4.236827, 4.236223, 16.116171], [4.5e-05, 2e-06, 2.074586], [0.000165, 5.696836, 10.132662], [0.000285, 5.69667, 18.190738], [2.84851, 2.848425, 2.035144], [2.84863, 2.848259, 10.09322], [2.84875, 2.848093, 18.151296], [1.425097, 1.424983, 4.029055], [1.425217, 1.424817, 12.087131], [1.425337, 1.424651, 20.145207], [4.272008, 1.424964, 4.028974], [4.272128, 1.424798, 12.08705], [4.272248, 1.424632, 20.145126], [1.425112, 4.27187, 4.029102], [1.425232, 4.271704, 12.087178], [1.425352, 4.271538, 20.145254], [4.272023, 4.271852, 4.02902], [4.272143, 4.271686, 12.087096], [4.272263, 4.27152, 20.145172], [7.5e-05, 5.696832, 5.98349], [0.000195, 5.696666, 14.041566], [2.848609, 2.848409, 6.022931], [2.848729, 2.848243, 14.081007], [2.848849, 2.848077, 22.139083], [0.0, -0.0, 0.0], [0.00012, 5.696834, 8.058076], [0.00024, 5.696668, 16.116152], [2.84862, 2.848334, 8.058076], [2.84874, 2.848168, 16.116152], [6e-05, 5.696917, 4.029038], [0.00018, 5.696751, 12.087114], [0.0003, 5.696585, 20.14519], [2.84856, 2.848417, 4.029038], [2.84868, 2.848251, 12.087114], [2.8488, 2.848085, 20.14519], [2.848495, 5.696881, 2.04641], [2.848615, 5.696715, 10.104486], [2.848735, 5.696549, 18.162562], [4.1e-05, 2.848496, 2.046396], [0.000161, 2.84833, 10.104472], [0.000281, 2.848164, 18.162548], [2.848625, -4.6e-05, 6.011665], [2.848745, 5.696788, 14.069741], [7.8e-05, 2.848338, 6.01168], [0.000198, 2.848172, 14.069756], [0.000318, 2.848006, 22.127832], [1.216422, 1.652036, 23.941865], [1.211527, 1.652036, 32.171645], [1.206632, 1.652036, 40.401425], [4.039997, 1.21418, 24.487024], [4.035102, 1.21418, 32.716804], [4.030207, 1.21418, 40.946584], [4.040891, 1.214636, 0.26987], [1.655215, 4.481907, 23.947284], [1.65032, 4.481907, 32.177064], [1.645425, 4.481907, 40.406844], [4.47879, 4.04405, 24.492443], [4.473895, 4.04405, 32.722223], [4.469, 4.04405, 40.952003], [4.479684, 4.044507, 0.275289], [0.354885, 0.07276, 26.285799], [0.34999, 0.07276, 34.515579], [0.345095, 0.07276, 42.745359], [2.489379, 2.92126, 26.263399], [2.484484, 2.92126, 34.493179], [2.479589, 2.921259, 42.722959], [1.189049, 1.633407, 28.601914], [1.184154, 1.633408, 36.831694], [1.179259, 1.633408, 45.061474], [4.062474, 1.195551, 28.056755], [4.057579, 1.195551, 36.286535], [4.052684, 1.195551, 44.516315], [1.627842, 4.500536, 28.607333], [1.622947, 4.500536, 36.837113], [1.618052, 4.500536, 45.066893], [4.501267, 4.06268, 28.062174], [4.496372, 4.06268, 36.291954], [4.491477, 4.062679, 44.521734], [5.340327, 5.623328, 22.148509], [5.335432, 5.623328, 30.378289], [5.330537, 5.623328, 38.608069], [5.325642, 5.623328, 46.837849], [3.200938, 2.774828, 30.400689], [3.196043, 2.774828, 38.630469], [3.191148, 2.774828, 46.860249], [-0.000894, 5.696544, 24.217154], [-0.005789, 5.696544, 32.446934], [-0.010684, 5.696544, 40.676714], [2.847606, 2.848044, 24.217154], [2.842711, 2.848044, 32.446934], [2.837816, 2.848044, 40.676714], [2.8485, 2.8485, 0.0], [-0.003342, 5.696544, 28.332044], [-0.008237, 5.696544, 36.561824], [-0.013132, 5.696544, 44.791604], [2.845158, 2.848044, 28.332044], [2.840263, 2.848044, 36.561824], [2.835368, 2.848044, 44.791604], [2.873626, 5.547358, 26.270586], [2.868731, 5.547359, 34.500366], [2.863836, 5.547359, 42.730146], [5.667639, 2.698858, 26.278612], [5.662744, 2.698858, 34.508392], [5.657849, 2.698858, 42.738172], [2.821586, 0.148729, 22.163722], [2.816691, 0.148729, 30.393502], [2.811796, 0.148729, 38.623282], [2.806901, 0.148729, 46.853062], [0.022678, 2.997229, 30.385476], [0.017783, 2.997228, 38.615256], [0.012888, 2.997228, 46.845036]]}, "structure_after_relaxing_A": {"symbols": ["O", "O", "O", "O", "O", "O", "O", "O", "O", "O", "O", "O", "O", "O", "O", "O", "O", "O", "O", "O", "O", "O", "O", "O", "O", "O", "O", "O", "O", "O", "O", "O", "O", "Sn", "Sn", "Sn", "Ti", "Ti", "Ti", "Ti", "Ti", "Ti", "Ti", "Ti", "Ba", "Ba", "Ba", "Ba", "Ba", "Ba", "Ba", "Ba", "Ba", "Ba", "Ba", "O", "O", "O", "O", "O", "O", "O", "O", "O", "O", "O", "O", "O", "O", "O", "O", "O", "O", "O", "O", "O", "O", "O", "O", "O", "O", "O", "O", "O", "O", "O", "O", "O", "O", "O", "O", "O", "O", "O", "Zr", "Zr", "Zr", "Sn", "Sn", "Sn", "Sn", "Sn", "Sn", "Sn", "Zr", "Zr", "Zr", "Sr", "Sr", "Sr", "Sr", "Sr", "Sr", "Sr", "Sr", "Sr", "Sr", "Sr", "Sr", "Sr"], "cell": [[5.697, 0.0, 0.0], [0.0, 5.697, 0.0], [-0.015579, -0.000456, 48.906494]], "positions": [[1.267835, 1.57578, 48.689916], [1.460532, 1.46028, 8.058057], [1.459268, 1.461065, 16.11107], [4.23667, 1.460242, 8.058136], [4.237329, 1.462098, 16.122334], [1.547325, 4.424768, 48.688477], [1.46057, 4.236426, 8.058016], [1.461391, 4.237857, 16.106192], [4.236707, 4.236389, 8.058095], [4.238356, 4.233709, 16.118991], [0.100906, 0.0037, 2.066985], [0.000165, 5.696836, 10.132662], [-0.002321, 5.688512, 18.188137], [2.788122, 2.854871, 2.065494], [2.84863, 2.848259, 10.09322], [2.810465, 2.853689, 18.141865], [1.490708, 1.440854, 4.065902], [1.425217, 1.424817, 12.087131], [1.387435, 1.376102, 20.194135], [4.337935, 1.395381, 4.012717], [4.272128, 1.424798, 12.08705], [4.222538, 1.454251, 20.104554], [1.473585, 4.231726, 4.068255], [1.425232, 4.271704, 12.087178], [1.37598, 4.310336, 20.209407], [4.326981, 4.302817, 4.012269], [4.272143, 4.271686, 12.087096], [4.190168, 4.265083, 20.134323], [0.011821, 5.695601, 5.989377], [0.000195, 5.696666, 14.041566], [2.875894, 2.846854, 6.036485], [2.848729, 2.848243, 14.081007], [2.917349, 2.786229, 22.098621], [-0.011416, 0.016232, -0.049909], [0.00012, 5.696834, 8.058076], [0.001957, 5.697088, 16.11893], [2.84862, 2.848334, 8.058076], [2.848417, 2.85007, 16.11743], [-0.113983, 5.694194, 4.021147], [0.00018, 5.696751, 12.087114], [0.116473, 5.706481, 20.167667], [2.714669, 2.845391, 4.05502], [2.84868, 2.848251, 12.087114], [2.97951, 2.853964, 20.142519], [2.833107, 5.68436, 2.059697], [2.848615, 5.696715, 10.104486], [2.868707, 5.69896, 18.14649], [-0.028413, 2.834432, 2.058644], [0.000161, 2.84833, 10.104472], [0.028352, 2.850955, 18.149302], [2.830569, -0.002089, 6.031475], [2.848745, 5.696788, 14.069741], [-0.029144, 2.846668, 6.029756], [0.000198, 2.848172, 14.069756], [0.029565, 2.867647, 22.098437], [1.206402, 1.656042, 24.143093], [1.211527, 1.652036, 32.171645], [1.206053, 1.654869, 40.399171], [4.039219, 1.204251, 24.348843], [4.035102, 1.21418, 32.716804], [4.027116, 1.213032, 40.935771], [4.126327, 1.28567, 0.075258], [1.707303, 4.525014, 23.987924], [1.65032, 4.481907, 32.177064], [1.646645, 4.48464, 40.404993], [4.487802, 4.031361, 24.393183], [4.473895, 4.04405, 32.722223], [4.47273, 4.042734, 40.941221], [4.422255, 4.140618, 0.069014], [0.287368, 0.015243, 26.284879], [0.34999, 0.07276, 34.515579], [0.32813, 0.074501, 42.733374], [2.56341, 2.94285, 26.259228], [2.484484, 2.92126, 34.493179], [2.495914, 2.922324, 42.708955], [1.174944, 1.645664, 28.554156], [1.184154, 1.633408, 36.831694], [1.148154, 1.671618, 45.005298], [4.045618, 1.177901, 28.05839], [4.057579, 1.195551, 36.286535], [4.03716, 1.181118, 44.546355], [1.639432, 4.512388, 28.590521], [1.622947, 4.500536, 36.837113], [1.653699, 4.53962, 45.008253], [4.52543, 4.038127, 28.109081], [4.496372, 4.06268, 36.291954], [4.513069, 4.050544, 44.553733], [5.526323, 5.706464, 22.086243], [5.344957, 5.635935, 30.379399], [5.330537, 5.623328, 38.608069], [5.395649, 5.650247, 46.820538], [3.191056, 2.766552, 30.400602], [3.196043, 2.774828, 38.630469], [3.09273, 2.808007, 46.838873], [0.02775, 5.680879, 24.219339], [-0.005789, 5.696544, 32.446934], [-0.012962, 5.698915, 40.670406], [2.839548, 2.844367, 24.201968], [2.842711, 2.848044, 32.446934], [2.839765, 2.850103, 40.669195], [2.860303, 2.86327, -0.033809], [-0.010195, 5.694289, 28.336577], [-0.008237, 5.696544, 36.561824], [-0.000738, 5.700683, 44.775599], [2.854532, 2.854784, 28.330793], [2.840263, 2.848044, 36.561824], [2.82333, 2.848882, 44.773218], [2.85728, 5.581109, 26.231368], [2.868731, 5.547359, 34.500366], [2.860601, 5.552923, 42.727261], [5.683703, 2.714592, 26.281484], [5.662744, 2.698858, 34.508392], [5.661794, 2.706389, 42.73445], [2.906153, 0.038115, 22.036304], [2.818546, 0.148172, 30.391224], [2.811796, 0.148729, 38.623282], [2.834444, 0.1029, 46.859754], [0.022886, 2.992926, 30.381328], [0.017783, 2.997228, 38.615256], [-0.017179, 2.963799, 46.854067]]}}, "run_times": ["r²SCAN relaxation of a strained layer in the DFT code, 4 runs (20 atoms): 27 to 135 s each on 16 vCPUs (AMD EPYC, Intel Xeon).", "r²SCAN bands and permittivity of a strained layer in the DFT code (20 atoms): 379 s on 16 vCPUs (AMD EPYC).", "r²SCAN, HSE06, dielectric-dependent hybrid and spin–orbit levels of a strained layer in the DFT code, 2 runs (20 atoms): 115 to 120 s each on 16 vCPUs (AMD EPYC).", "r²SCAN bands and permittivity of a strained layer in the DFT code (20 atoms): 170 s on 16 vCPUs (AMD EPYC).", "r²SCAN relaxation of the superlattice (120 atoms): 323 s on 16 vCPUs (AMD EPYC)."]}